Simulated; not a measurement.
{"formula": "CaBi2TiO6", "space_group": "R3", "property": "phonon spectrum", "method": {"name": "harmonic phonons by finite displacements in r²SCAN", "program": "The DFT code for the forces and phonopy 4.13 for the dynamical matrices, with our own scripts for the force constants, their interpolation and the sums", "known_error": "In our tests of r²SCAN on insulators without moments, the highest optical frequency at Γ, without any longitudinal shift, was typically 1.3% from the measured one (91 crystals) and the entropy at 298 K 1.2% (62), with nine in ten within about 6 and 4%, but one soft polar mode was 30% too low. Those tests had phonopy's usual interpolation, and not this one, which hasn't been tested against measurement. It's least sure for the softest sound waves, which it can make too stiff or too soft, and so for the displacements, above all in layers, chains or molecules."}, "notes": ["The force constants are from frozen waves at 4 distinct wavevectors, on a superlattice that is at least 11 Å across.", "The LO–TO splitting is from Born charges and ε∞ found by perturbation theory with r²SCAN.", "The optical frequencies at Γ are without the shift of the longitudinal modes.", "The sums over the modes are given whether or not the crystal survives to each temperature, and leave out anharmonicity and thermal expansion.", "An instability between the calculated wavevectors could be missed, as could a weak one to a uniform strain.", "The Debye temperature is that of a Debye spectrum with the same mean frequency, and can lie far from the usual one, which rests on the sound waves.", "Wavevectors q are in the reciprocal axes of the conventional cell.", "The vibrations are calculated without spin–orbit coupling, which can shift them with such heavy atoms.", "The remaining notes are on the crystal's structure and ground state.", "With spin–orbit coupling a gap in r²SCAN is usually too narrow, so it needn't be nearer the real one than the gap without."], "structure": {"cell": {"a": 5.793, "c": 14.543}, "sites": [["Ca", "3a", 0, 0, 0], ["Bi", "3a", 0, 0, 0.2214], ["Bi", "3a", 0, 0, 0.7144], ["Ti", "3a", 0, 0, 0.5031], ["O", "9b", 0.031, 0.7545, 0.6047], ["O", "9b", 0.0951, 0.3396, 0.1125]], "relaxed_in": "r²SCAN", "starting_structure": "a calculated one from the Alexandria database"}, "values": {"has_imaginary_modes": false, "highest_frequency_cm-1": 679, "optical_frequencies_at_gamma_cm-1": [80, 80, 108, 138, 138, 153, 219, 242, 242, 257, 263, 263, 272, 295, 295, 343, 343, 379, 401, 401, 459, 466, 466, 501, 501, 551, 667], "highest_longitudinal_frequency_at_gamma_cm-1": 679, "frequencies_at_zone_boundary_cm-1": {"q = (0, 1/2, 1)": [23, 55, 66, 72, 83, 111, 117, 156, 184, 196, 210, 226, 235, 245, 267, 284, 302, 321, 327, 368, 396, 405, 452, 466, 482, 495, 511, 546, 610, 658], "q = (1/2, 0, 1/2)": [24, 57, 64, 71, 78, 86, 137, 171, 190, 208, 228, 233, 245, 256, 258, 270, 310, 326, 337, 351, 390, 402, 428, 441, 472, 503, 514, 556, 631, 664], "q = (0, 0, 3/2)": [45, 45, 69, 69, 73, 102, 157, 157, 200, 214, 234, 234, 242, 246, 246, 287, 288, 288, 350, 350, 406, 406, 457, 462, 462, 505, 505, 569, 571, 676]}, "dispersion_cm-1": {"(ζ, 0, 0)": {"ζ = 0": [0, 0, 0, 80, 86, 108, 138, 153, 187, 219, 242, 252, 257, 263, 267, 272, 295, 323, 343, 377, 379, 401, 433, 459, 466, 470, 501, 551, 655, 667], "ζ = 3/4*": [37, 57, 67, 72, 86, 94, 155, 163, 195, 209, 229, 240, 244, 250, 261, 272, 297, 319, 330, 348, 392, 406, 448, 462, 473, 495, 506, 558, 599, 668], "ζ = 3/2": [23, 55, 66, 72, 83, 111, 117, 156, 184, 196, 210, 226, 235, 245, 267, 284, 302, 321, 327, 368, 396, 405, 452, 466, 482, 495, 511, 546, 610, 658]}, "(ζ, ζ, 0)": {"ζ = 0": [0, 0, 0, 80, 86, 108, 138, 153, 187, 219, 242, 252, 257, 263, 267, 272, 295, 323, 343, 377, 379, 401, 433, 459, 466, 470, 501, 551, 655, 667], "ζ = 1/3*": [51, 63, 67, 75, 82, 89, 158, 168, 192, 198, 214, 228, 240, 257, 263, 286, 301, 311, 347, 361, 393, 402, 428, 436, 476, 507, 518, 564, 608, 658], "ζ = 1/2": [23, 55, 66, 72, 83, 111, 117, 156, 184, 196, 210, 226, 235, 245, 267, 284, 302, 321, 327, 368, 396, 405, 452, 466, 482, 495, 511, 546, 610, 658]}, "(0, 0, ζ)": {"ζ = 0": [0, 0, 0, 80, 80, 108, 138, 138, 181, 229, 242, 242, 257, 263, 263, 295, 295, 306, 343, 343, 401, 401, 440, 466, 466, 501, 501, 549, 575, 679], "ζ = 3/4*": [24, 28, 60, 77, 80, 103, 129, 167, 185, 223, 232, 234, 252, 255, 263, 293, 297, 298, 333, 356, 386, 416, 449, 462, 465, 498, 506, 556, 575, 678], "ζ = 3/2": [45, 45, 69, 69, 73, 102, 157, 157, 200, 214, 234, 234, 242, 246, 246, 287, 288, 288, 350, 350, 406, 406, 457, 462, 462, 505, 505, 569, 571, 676]}}, "density_of_states": {"bin_width_cm-1": 40, "percent_of_modes": [2, 11, 6, 4, 6, 10, 11, 8, 6, 5, 5, 8, 7, 3, 1, 2, 3]}, "mean_frequency_cm-1": 297, "mean_frequency_by_element_cm-1": {"Ca": 252, "Bi": 95, "Ti": 310, "O": 371}, "debye_temperature_of_the_mean_frequency_K": 571, "widest_gap_cm-1": 24, "branch_groups": [{"branches": 22, "range_cm-1": [0, 416], "kinetic_energy_percent": {"O": 50, "Bi": 27, "Ca": 13, "Ti": 11}}, {"branches": 5, "range_cm-1": [425, 522], "kinetic_energy_percent": {"O": 88}}, {"branches": 3, "range_cm-1": [546, 679], "kinetic_energy_percent": {"O": 90}}], "zero_point_energy_meV_per_atom": 55.3, "vibrational_free_energy_meV_per_atom": {"50 K": 55, "100 K": 52, "200 K": 39, "298 K": 19, "600 K": -84, "1000 K": -277}, "vibrational_entropy_J_per_K_mol_atoms": {"50 K": 2.9, "100 K": 7.5, "200 K": 16.7, "298 K": 24.2, "600 K": 39.8, "1000 K": 52.1}, "isochoric_heat_capacity_J_per_K_mol_atoms": {"50 K": 4.4, "100 K": 9.6, "200 K": 17.0, "298 K": 20.4, "600 K": 23.6, "1000 K": 24.4}, "isochoric_specific_heat_at_298_K_J_per_g_K": 0.34, "mean_on_site_force_constant_N_per_m": {"Ca": 168, "Bi": 180, "Ti": 331, "O": 151}, "rms_displacement_along_one_axis_at_298_K_Å": {"Ca": 0.093, "Bi": 0.098, "Ti": 0.081, "O": 0.105}, "rms_displacement_along_one_axis_at_0_K_Å": {"Ca": 0.046, "Bi": 0.034, "Ti": 0.04, "O": 0.061}, "rms_displacement_by_axis_at_298_K_Å": {"Ca": {"c": 0.089, "perpendicular to c": 0.094}, "Bi": {"c": 0.09, "perpendicular to c": 0.102}, "Ti": {"c": 0.086, "perpendicular to c": 0.078}, "O": {"c": 0.104, "perpendicular to c": 0.106}}}, "ground_state": {"method": "r²SCAN", "program": "dft", "energy_above_hull_meV_per_atom": 64, "magnetic_order": "none"}, "notes_on_the_results": {"notes": ["For the interpolation, each force constant, apart from the dipoles' part, which is summed by Ewald's method, is shared among its pair's periodic images, with weights that fall as the seventh power of their distance, and the shares are then adjusted to meet Born and Huang's conditions of rotational invariance and zero stress. That leaves the modes at the superlattice's own wavevectors as they were calculated.", "The zone's boundary is listed only where a wave doubles the cell. The softest mode there has 76% of its kinetic energy on Bi and 14% on O, and moves the atoms mostly perpendicular to c. Bi moves furthest.", "The dispersion's lines are in the reciprocal axes of the conventional cell, and run from Γ up to the wave that doubles the primitive cell. A point with * is interpolated, which is least sure for the lowest branches, and can make a real mode imaginary, or an imaginary one real. At ζ = 0 the longitudinal modes have their shift for that direction.", "The remaining notes are on the crystal's structure and ground state.", "Without spin–orbit coupling, a wide gap in r²SCAN of an oxide of Bi is typically within about 10% of the measured edge of absorption."]}, "run_times": {"this_property": ["r²SCAN single point, 21 runs (10 atoms, 128 k-points): 15 to 27 s each on 4 vCPUs (AMD EPYC), summing to 8.3 min.", "r²SCAN single point, 72 runs (20 atoms, 64 k-points): 8 to 16 s each on 16 vCPUs (AMD EPYC), summing to 14 min.", "r²SCAN DFPT permittivity and Born charges with their ground state (10 atoms, 4×4×4 k-mesh, further k-points of its own for the field's response): 14 s on 16 vCPUs (AMD EPYC).", "phonopy, phonon spectrum and thermal properties from given force constants (10 atoms): 4 s on 4 vCPUs (AMD EPYC).", "phonopy, phonon spectrum and thermal properties from given force constants (10 atoms): 39 s on 1 vCPU (Intel Xeon).", "phonopy, phonon density of states from given force constants (10 atoms): 17 s on 1 vCPU (Intel Xeon).", "phonopy, phonon dispersion from given force constants (10 atoms): 1 s on 1 vCPU (Intel Xeon).", "Together these used 4.5 vCPU-hours."]}}